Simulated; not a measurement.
{"formula": "FeRh4Ga5", "space_group": "P4/mmm", "property": "altermagnetism and spin splitting", "method": {"name": "r²SCAN", "program": "dft", "known_error": "Its classing of a given order agreed with a second analysis for all 137 antiferromagnets in our tests, so it is as sure as the calculated order and structure."}, "notes": ["These values belong to the calculated collinear order, which may well not be the real one, and another order would have others.", "In the calculated order, spins are opposed in half of the Fe–Fe pairs at 2.97 Å and in all at 4.20 Å. The real crystal's pattern can be another.", "The remaining notes are on the crystal's structure and ground state.", "r²SCAN puts the magnetic metals Cr, Fe and Co too low in energy beside many of their compounds, so one that has been made can seem unstable, most of all where that element is among its competing phases.", "r²SCAN can give a metal moments that are too large, or that the real one lacks, and can choose the wrong order."], "caution": "The crystal's structure or ground state is in some doubt; see the notes after the results.", "structure": {"cell": {"a": 2.973, "c": 15.145}, "sites": [["Fe", "1a", 0, 0, 0], ["Rh", "2g", 0, 0, 0.1999], ["Rh", "2g", 0, 0, 0.4003], ["Ga", "1d", 0.5, 0.5, 0.5], ["Ga", "2h", 0.5, 0.5, 0.097], ["Ga", "2h", 0.5, 0.5, 0.2985]], "relaxed_in": "r²SCAN", "starting_structure": "a calculated one from the Alexandria database"}, "values": {"is_altermagnet": false, "largest_spin_moment_within_a_sphere_μB": 2.43}, "ground_state": {"method": "r²SCAN", "program": "dft", "energy_above_hull_meV_per_atom": 44, "magnetic_order": "antiferromagnetic"}, "notes_on_the_results": {"notes": ["It isn't an altermagnet, since a translation takes one spin's atoms to the other's, which makes the two spins' bands the same at every k-point. None of the orders that were searched is one.", "The remaining notes are on the crystal's structure and ground state.", "In its magnetic order, a distortion strains the crystal by up to 0.4%, which is averaged out in the structure that is given."]}}